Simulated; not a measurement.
{"series": "on β-Si₃N₄(0001) with 6.0 NH₂ and 6.0 NH per nm²: MI₄ binds at N–H and loses I as HI", "what_changes": "the central atom M", "about": "These values are gathered from the members' own records, and the series may have further members that aren't given here. A pair of members is compared in the methods that have both. The methods disagree on it if two put it in opposite orders, each by more than any stated margin, and it's otherwise too close to tell if one is within that margin. Signs are counted likewise. A percentage is null where the mean size is within the margin. Agreement between methods doesn't show that they're right.", "quantities": [{"quantity": "the adsorption energy, in eV", "methods_and_checks": [{"for": ["Hf"], "about": "Plane-wave PAW DFT on slabs in the DFT code, with no zero-point terms. A learned potential proposed the structures, r²SCAN+rVV10 converged them, and any other method is a single point on those. This sort of step missed our check against measurements. Against 4 measured apparent activation energies, of silanes with silica's OH and of water with Al–CH₃, with zero-point terms added, r²SCAN+rVV10 was off by 0.27 eV on average (31% of their mean size), and too low in 2. On the same structures the error was 0.26 eV (30%) in HSE06-D3(BJ), 0.28 eV (33%) in rev-vdW-DF2, 0.48 eV (56%) in RPBE. Of 5 differences over 0.3 eV between those cases, r²SCAN+rVV10 had the right sign in 3, and was off by 0.45 eV (55%) on average. One reference was measured in supercritical CO₂, and one is our slope through two measured rates. No barrier of a metal precursor, or on a nitride, was checked. As a rough test of energies, one molecule's ligand exchanges in r²SCAN+rVV10 released this share of a whole cycle's measured heat, which includes the film's condensation: 72% for Al₂O₃. RPBE has no dispersion term, so can put a state that dispersion binds, as it does a large adsorbed molecule, far too high. The methods' agreement is therefore also counted without it."}, {"for": ["Si"], "about": "Plane-wave PAW DFT on slabs in the DFT code, with no zero-point terms. A learned potential proposed the structures, r²SCAN+rVV10 converged them, and any other method is a single point on those. This sort of step missed our check against measurements. Against 4 measured apparent activation energies, of silanes with silica's OH and of water with Al–CH₃, with zero-point terms added, r²SCAN+rVV10 was off by 0.27 eV on average (31% of their mean size), and too low in 2. On the same structures the error was 0.26 eV (30%) in HSE06-D3(BJ), 0.28 eV (33%) in rev-vdW-DF2, 0.48 eV (56%) in RPBE. Of 5 differences over 0.3 eV between those cases, r²SCAN+rVV10 had the right sign in 3, and was off by 0.45 eV (55%) on average. One reference was measured in supercritical CO₂, and one is our slope through two measured rates. No barrier of a metal precursor, or on a nitride, was checked. As a rough test of energies, one molecule's ligand exchanges in r²SCAN+rVV10 released this share of a whole cycle's measured heat, which includes the film's condensation: 72% for Al₂O₃. RPBE has no dispersion term, so can put a state that dispersion binds, as it does a large adsorbed molecule, far too high. The methods' agreement is therefore also counted without it. A value “on a cluster” is a hybrid's on the slab, corrected to the named method on a cluster that is cut from it, and so isn't independent of that hybrid's."}], "members": [{"member": "Hf", "note": "Its own record lists a doubt. A deeper minimum, in which a bond had already parted, isn't counted. Its largest rise ends at a product far above its lowest.", "r²SCAN+rVV10": -1.19, "HSE06-D3(BJ)": -1.68, "rev-vdW-DF2": -0.98, "RPBE": 0.33, "ωB97M-V": -1.36}, {"member": "Si", "note": "Its own record lists a doubt.", "r²SCAN+rVV10": -0.51, "HSE06-D3(BJ)": -0.72, "rev-vdW-DF2": -0.45, "RPBE": 0.25, "ωB97M-V on a cluster": -0.66}], "agreement": {"margin": 0.03, "all methods but RPBE and ωB97M-V on a cluster": {"on_each_member's_sign": {"agree": 2, "disagree": 0}, "on_each_pair's_order": {"agree": 1, "disagree": 0}}, "all methods": {"on_each_member's_sign": {"agree": 0, "disagree": 2}, "on_each_pair's_order": {"agree": 0, "disagree": 1}}, "HSE06-D3(BJ) against r²SCAN+rVV10": {"on_each_member's_sign": {"agree": 2, "disagree": 0}, "on_each_pair's_order": {"agree": 1, "disagree": 0}, "mean_difference": -0.35, "mean_absolute_difference_as_percent_of_the_mean_size": 41.2, "mean_absolute_difference_in_changes_between_members_as_percent_of_their_mean_size": 41.2}, "rev-vdW-DF2 against r²SCAN+rVV10": {"on_each_member's_sign": {"agree": 2, "disagree": 0}, "on_each_pair's_order": {"agree": 1, "disagree": 0}, "mean_difference": 0.135, "mean_absolute_difference_as_percent_of_the_mean_size": 15.9, "mean_absolute_difference_in_changes_between_members_as_percent_of_their_mean_size": 22.1}, "RPBE against r²SCAN+rVV10": {"on_each_member's_sign": {"agree": 0, "disagree": 2}, "on_each_pair's_order": {"agree": 0, "disagree": 1}, "mean_difference": 1.14, "mean_absolute_difference_as_percent_of_the_mean_size": 134.1, "mean_absolute_difference_in_changes_between_members_as_percent_of_their_mean_size": 111.8}}}, {"quantity": "the reaction energy, in eV", "methods_and_checks": [{"for": ["Hf"], "about": "Plane-wave PAW DFT on slabs in the DFT code, with no zero-point terms. A learned potential proposed the structures, r²SCAN+rVV10 converged them, and any other method is a single point on those. This sort of step missed our check against measurements. Against 4 measured apparent activation energies, of silanes with silica's OH and of water with Al–CH₃, with zero-point terms added, r²SCAN+rVV10 was off by 0.27 eV on average (31% of their mean size), and too low in 2. On the same structures the error was 0.26 eV (30%) in HSE06-D3(BJ), 0.28 eV (33%) in rev-vdW-DF2, 0.48 eV (56%) in RPBE. Of 5 differences over 0.3 eV between those cases, r²SCAN+rVV10 had the right sign in 3, and was off by 0.45 eV (55%) on average. One reference was measured in supercritical CO₂, and one is our slope through two measured rates. No barrier of a metal precursor, or on a nitride, was checked. As a rough test of energies, one molecule's ligand exchanges in r²SCAN+rVV10 released this share of a whole cycle's measured heat, which includes the film's condensation: 72% for Al₂O₃. RPBE has no dispersion term, so can put a state that dispersion binds, as it does a large adsorbed molecule, far too high. The methods' agreement is therefore also counted without it."}, {"for": ["Si"], "about": "Plane-wave PAW DFT on slabs in the DFT code, with no zero-point terms. A learned potential proposed the structures, r²SCAN+rVV10 converged them, and any other method is a single point on those. This sort of step missed our check against measurements. Against 4 measured apparent activation energies, of silanes with silica's OH and of water with Al–CH₃, with zero-point terms added, r²SCAN+rVV10 was off by 0.27 eV on average (31% of their mean size), and too low in 2. On the same structures the error was 0.26 eV (30%) in HSE06-D3(BJ), 0.28 eV (33%) in rev-vdW-DF2, 0.48 eV (56%) in RPBE. Of 5 differences over 0.3 eV between those cases, r²SCAN+rVV10 had the right sign in 3, and was off by 0.45 eV (55%) on average. One reference was measured in supercritical CO₂, and one is our slope through two measured rates. No barrier of a metal precursor, or on a nitride, was checked. As a rough test of energies, one molecule's ligand exchanges in r²SCAN+rVV10 released this share of a whole cycle's measured heat, which includes the film's condensation: 72% for Al₂O₃. RPBE has no dispersion term, so can put a state that dispersion binds, as it does a large adsorbed molecule, far too high. The methods' agreement is therefore also counted without it. A value “on a cluster” is a hybrid's on the slab, corrected to the named method on a cluster that is cut from it, and so isn't independent of that hybrid's."}], "members": [{"member": "Hf", "note": "Its own record lists a doubt. A deeper minimum, in which a bond had already parted, isn't counted. Its largest rise ends at a product far above its lowest.", "r²SCAN+rVV10": -1.02, "HSE06-D3(BJ)": -1.54, "rev-vdW-DF2": -0.83, "RPBE": 0.49, "ωB97M-V": -1.36}, {"member": "Si", "note": "Its own record lists a doubt.", "r²SCAN+rVV10": -0.36, "HSE06-D3(BJ)": -0.63, "rev-vdW-DF2": -0.3, "RPBE": 0.57, "ωB97M-V on a cluster": -0.64}], "agreement": {"margin": 0.03, "all methods but RPBE and ωB97M-V on a cluster": {"on_each_member's_sign": {"agree": 2, "disagree": 0}, "on_each_pair's_order": {"agree": 1, "disagree": 0}}, "all methods": {"on_each_member's_sign": {"agree": 0, "disagree": 2}, "on_each_pair's_order": {"agree": 1, "disagree": 0}}, "HSE06-D3(BJ) against r²SCAN+rVV10": {"on_each_member's_sign": {"agree": 2, "disagree": 0}, "on_each_pair's_order": {"agree": 1, "disagree": 0}, "mean_difference": -0.395, "mean_absolute_difference_as_percent_of_the_mean_size": 57.2, "mean_absolute_difference_in_changes_between_members_as_percent_of_their_mean_size": 37.9}, "rev-vdW-DF2 against r²SCAN+rVV10": {"on_each_member's_sign": {"agree": 2, "disagree": 0}, "on_each_pair's_order": {"agree": 1, "disagree": 0}, "mean_difference": 0.125, "mean_absolute_difference_as_percent_of_the_mean_size": 18.1, "mean_absolute_difference_in_changes_between_members_as_percent_of_their_mean_size": 19.7}, "RPBE against r²SCAN+rVV10": {"on_each_member's_sign": {"agree": 0, "disagree": 2}, "on_each_pair's_order": {"agree": 1, "disagree": 0}, "mean_difference": 1.22, "mean_absolute_difference_as_percent_of_the_mean_size": 176.8, "mean_absolute_difference_in_changes_between_members_as_percent_of_their_mean_size": 87.9}}}]}